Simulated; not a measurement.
{"formula": "Ag2Au9Al4", "space_group": "P-3m1", "property": "plasma frequency and Fermi velocity", "method": {"name": "r²SCAN", "program": "The DFT code and BoltzTraP2 26.3.1", "known_error": "In our tests on 28 metals, its plasma frequencies missed the measured ones by 13% in the median and were mostly too high, most of all in the magnets Fe and FeSn, at 1.7 and 2.6 times the measured."}, "notes": ["BoltzTraP2 interpolated the bands from 642 irreducible k-points. The sums over the Fermi surface are at 300 K, without spin–orbit coupling. The plasma frequency is Drude's, unscreened. All electrons are taken to have one mean free path λ, which isn't calculated. Correlations that make electrons heavier are left out."], "structure": {"cell": {"a": 4.359, "c": 16.132}, "sites": [["Ag", "2d", "1/3", "2/3", 0.2677], ["Au", "1a", 0, 0, 0], ["Au", "2c", 0, 0, 0.1789], ["Au", "2c", 0, 0, 0.354], ["Au", "2d", "1/3", "2/3", 0.0826], ["Au", "2d", "1/3", "2/3", 0.4515], ["Al", "2d", "1/3", "2/3", 0.6119], ["Al", "2d", "1/3", "2/3", 0.8812]], "relaxed_in": "r²SCAN", "starting_structure": "a calculated one from the Alexandria database"}, "values": {"plasma_frequency_eV": 6.41, "rms_fermi_velocity_1e5_m_per_s": 10.3, "resistivity_times_mean_free_path_1e-16_ohm_m2": 12.8, "lowest_plasma_frequency_eV": 5.13, "highest_plasma_frequency_eV": 6.97, "resistivity_times_mean_free_path_along_best_axis_1e-16_ohm_m2": 11.2, "resistivity_times_mean_free_path_along_worst_axis_1e-16_ohm_m2": 17.6}, "ground_state": {"method": "r²SCAN", "program": "dft", "energy_above_hull_meV_per_atom": 81, "magnetic_order": "none"}, "notes_on_the_results": {"notes": ["The plasma frequency is 6.97 eV in the ab plane and 5.13 along c, with a root mean square of 6.41. On their own k-mesh, these sums have 0.26 states per eV and atom at the Fermi level.", "The resistivity times λ is 11.2 × 10⁻¹⁶ Ω m² in the ab plane and 17.6 along c, with a harmonic mean of 12.8."]}, "run_times": {"this_property": ["r²SCAN single point with band energies, 7 runs (15 atoms, 225 k-points): from 10 s (bands at 38 k-points) to 87 s (bands at 320 k-points) on 16 vCPUs, summing to 4.7 min.", "BoltzTraP2, band interpolation and Boltzmann transport, 4 runs (15 atoms): from 18 s (9 bands, 38 irreducible k-points) to 22 s (10 bands, 642 irreducible k-points) on 4 vCPUs (Intel Xeon), summing to 77 s.", "Together these used 80 vCPU-minutes."]}}